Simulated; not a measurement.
{"formula": "Pb6CdTeO10", "space_group": "C222_1", "property": "surface energy and band edges", "of": {"face": "(1 1 0)", "termination": "O, with Pb at 0.29 Å, half a plane of Pb2O2 at 0.80 Å and 2 O at 2.18 Å beneath it as cut"}, "method": {"name": "r²SCAN on a slab", "program": "dft"}, "notes": ["The cut isn't flat, but goes round some atoms.", "The slab is bare and stoichiometric. A learned potential (PET-OMat) chose its cut and starting positions, from which r²SCAN relaxed it, with its middle held.", "The values leave out spin–orbit coupling.", "The remaining notes are on the crystal's structure and ground state.", "The gap in r²SCAN is typically 20 to 30% too narrow, by our tests.", "With spin–orbit coupling a gap in r²SCAN is usually too narrow, so it needn't be nearer the real one than the gap without."], "caution": "Some of these results are doubtful; see the notes after them.", "values": {"surface_energy_J_per_m2": null, "ionisation_energy_eV": null, "electron_affinity_eV": null}, "structure": {"cell": {"a": 9.233, "b": 11.643, "c": 11.396}, "sites": [["Pb", "4a", 0.1979, 0, 0], ["Pb", "4b", 0, 0.4932, 0.25], ["Pb", "8c", 0.002, 0.2794, 0.9839], ["Pb", "8c", 0.2112, 0.214, 0.2617], ["Cd", "4b", 0, 0.9234, 0.25], ["Te", "4a", 0.8247, 0, 0], ["O", "8c", 0.0186, 0.0603, 0.3985], ["O", "8c", 0.125, 0.3779, 0.6538], ["O", "8c", 0.1459, 0.1728, 0.8712], ["O", "8c", 0.1692, 0.1396, 0.5925], ["O", "8c", 0.184, 0.431, 0.8952]], "relaxed_in": "r²SCAN", "starting_structure": "a calculated one from the Materials Project", "slab": {"atoms": 108, "thickness_A": 21.7, "surface_cell": {"a": 7.43, "b": 11.4, "gamma": 90.0}}}, "ground_state": {"method": "r²SCAN", "program": "dft", "energy_above_hull_meV_per_atom": 1, "magnetic_order": "none"}, "notes_on_the_results": {"notes": ["More than 3.5 Å below the face, neighbouring atoms move 0.5 Å against each other as the slab relaxes, so it may no longer be a piece of this crystal. So its figures are unreliable, and none is given as a value.", "The cut breaks 2.4 Te–O (1.94 Å) bonds per nm², besides 4.7 Pb–O (2.79 to 2.97 Å) contacts, for the two new faces together.", "The remaining notes are on the crystal's structure and ground state.", "The ground state's band edges weren't searched for again with spin–orbit coupling, so its gap with that may be too wide."], "on_the_method": {"known_error": "None applies, since it gives no value."}}, "run_times": {"this_property": ["The learned potential PET-OMat, first guess at the structure, which DFT may not use (36 atoms): 15 s on 4 vCPUs (AMD EPYC).", "The learned potential PET-OMat, screening and relaxations of candidate slabs, 4 runs (at most 128 atoms): from 1.8 min (1 face) to 9.8 min (12 faces) on 16 vCPUs (AMD EPYC), summing to 19 min.", "r²SCAN relaxation in a fixed cell, 10 runs (cell with vacuum): from 56 s (108 atoms, 2 k-points, 7 steps) to 5.3 min (108 atoms, 6 k-points, 8 steps) on 16 vCPUs (Intel Xeon), summing to 23 min.", "r²SCAN single point, 17 runs: from 25 s (36 atoms, 9 k-points, cell with vacuum) to 9.2 min (108 atoms, 32 k-points, cell with vacuum) on 16 vCPUs (Intel Xeon), summing to 44 min.", "r²SCAN single point, 5 runs (36 atoms): from 42 s (4 k-points, cell with vacuum) to 1.7 min (24 k-points) on 4 vCPUs (Intel Xeon), summing to 5.6 min.", "r²SCAN single point with band energies, 5 runs (cell with vacuum): from 3.2 min (72 atoms, 9 k-points, bands at 20 k-points) to 13 min (180 atoms, 6 k-points, bands at 12 k-points) on 16 vCPUs (Intel Xeon), summing to 38 min.", "r²SCAN single point with band energies, 2 runs (36 atoms, bands at 1 k-point): 42 s (16 k-points) and 50 s (18 k-points) on 4 vCPUs (Intel Xeon).", "HSE06 single point with band energies (36 atoms, 18 k-points, bands at 5 k-points): 1.7 min on 32 vCPUs (Intel Xeon).", "HSE06 single point, 4 runs (cell with vacuum): from 54 s (36 atoms, 4 k-points) to 5.5 min (108 atoms, 2 k-points) on 16 vCPUs (Intel Xeon), summing to 16 min.", "Together these used 39 vCPU-hours.", "These runs were for 6 cuts of its faces together."]}}